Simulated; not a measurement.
{"material": "amorphous Ta₅₁Si₃₄Hf₁₅ oxide", "nominal_atomic_percent": {"Hf": 4.61, "O": 69.28, "Si": 10.45, "Ta": 15.67}, "how_its_cells_were_made": "The learned potential PET-MAD-S 1.6 cooled 6 melts of about 102 atoms (starting temperature 4300 to 4500 K) at 95 to 99 K/ps, with its pressure corrected to DFT's, to 45% of their starting temperature, and then to 300 K in a few ps. VASP, in r²SCAN+rVV10 without spin, then relaxed each glass's atoms and volume at 0 K. Springs kept the hot anions from pairing. So fast a quench leaves more disorder than a real glass has, and the composition may really crystallise or unmix.", "cell": "Number 3 of 6. One cell's values scatter about the glass's.", "atoms_in_the_cell": {"Hf": 5, "O": 72, "Si": 11, "Ta": 16}, "structure": {"method": "A learned potential's quench, last relaxed in r²SCAN+rVV10 by our DFT code.", "cubic_cell_side_angstrom": 11.344, "positions_angstrom": {"Hf": [[2.64, 4.16, 9.88], [4.3, 7.13, 0.07], [8.74, 3.31, 9.12], [0.05, 1.68, 8.21], [2.41, 2.47, 2.36]], "O": [[10.13, 0.13, 7.84], [10.59, 9.05, 10.11], [3.56, 3.67, 0.59], [8.13, 5.45, 5.13], [0.21, 9.3, 3.33], [1.29, 4.04, 2.61], [3.14, 10.73, 10.24], [4.48, 6.47, 4.23], [7.69, 1.7, 9.38], [1.1, 6.62, 3.06], [4.89, 3.56, 9.66], [10.82, 5.22, 6.69], [8.61, 5.0, 10.21], [0.12, 9.19, 7.46], [2.04, 5.33, 5.35], [9.03, 0.74, 0.06], [2.92, 8.23, 0.85], [5.56, 2.88, 7.16], [6.95, 10.89, 0.91], [7.97, 4.44, 7.57], [9.4, 6.1, 2.17], [0.07, 7.82, 0.9], [1.44, 6.68, 7.96], [2.15, 10.68, 5.57], [8.47, 2.71, 5.19], [8.97, 9.32, 4.04], [9.03, 9.19, 6.68], [1.21, 3.62, 8.28], [1.01, 4.36, 10.94], [9.9, 2.88, 7.51], [5.47, 0.22, 7.19], [5.67, 5.42, 6.23], [2.47, 8.0, 5.85], [3.19, 9.67, 7.79], [1.29, 10.4, 1.04], [3.38, 4.79, 7.82], [5.81, 1.53, 4.93], [4.56, 5.9, 1.61], [0.86, 1.98, 0.75], [8.19, 7.29, 8.81], [3.37, 1.12, 0.97], [3.48, 1.59, 6.09], [0.67, 0.47, 9.72], [10.47, 2.75, 10.1], [3.31, 5.95, 10.32], [6.08, 8.98, 7.61], [10.71, 10.71, 5.41], [7.11, 7.81, 5.33], [9.07, 7.31, 11.24], [0.98, 1.49, 6.51], [5.46, 0.57, 10.2], [10.06, 0.11, 2.97], [9.34, 9.55, 1.17], [2.78, 8.54, 3.35], [10.65, 6.5, 9.3], [1.93, 1.41, 3.95], [10.4, 4.42, 4.27], [5.83, 2.54, 0.87], [4.6, 8.6, 9.83], [6.39, 4.24, 3.57], [2.76, 2.06, 10.04], [4.11, 3.22, 3.09], [7.04, 10.35, 5.52], [1.96, 8.52, 9.75], [7.75, 1.46, 2.68], [7.42, 9.79, 9.71], [6.47, 7.38, 11.21], [10.4, 3.88, 1.29], [6.96, 4.8, 1.12], [6.86, 6.97, 2.83], [4.54, 9.63, 5.59], [5.74, 6.29, 8.8]], "Si": [[11.31, 3.24, 0.1], [2.1, 0.96, 5.49], [3.03, 9.49, 6.18], [3.27, 9.41, 9.37], [10.38, 10.19, 3.93], [10.29, 10.21, 6.89], [5.77, 10.13, 6.5], [5.05, 1.58, 6.4], [9.13, 6.45, 9.8], [10.14, 8.54, 0.24], [8.07, 9.12, 5.37]], "Ta": [[1.33, 5.09, 7.06], [1.45, 8.7, 1.96], [0.39, 8.06, 8.89], [6.49, 8.03, 9.21], [6.43, 6.19, 4.63], [5.1, 4.13, 1.78], [9.24, 4.28, 6.11], [1.82, 0.43, 11.15], [7.73, 6.42, 1.3], [5.23, 4.66, 7.9], [11.05, 5.08, 2.72], [4.54, 2.05, 10.91], [2.67, 6.91, 4.3], [7.08, 2.52, 4.02], [7.28, 0.13, 10.42], [8.65, 11.34, 1.66]]}}, "density": {"method": "The volume that VASP's r²SCAN+rVV10 gave after the learned potential's quench.", "known_error": "It was 4% from the measured density (root mean square) in 45 oxide glasses and dense films.", "g_per_cm3": 5.97}, "thermal_conductivity": {"method": "Calculated by the harmonic theory of Allen and Feldman, in r²SCAN+rVV10 without spin, by our plane-wave PAW DFT code. That relaxed the cell's atoms again at its volume, to 0.003 eV/Å, and found its force constants by perturbation theory, at 500 eV and Γ. They were interpolated to 4×4×4 wavevectors, with the long-ranged forces of the Born charges. A mode's diffusivity sums its couplings to the others by the heat flux, and we gave that sum's delta function a Gaussian's standard deviation of 1.2 meV, which is four spacings of the lower half of the modes. The modes have Bose–Einstein statistics, and the structure is frozen at every temperature. Anharmonicity, the long free paths of sound waves, any electrons' heat and a film's interfaces are left out.", "known_error": "It usually reads low, and it failed its check on films. For about 55 bulk oxide glasses at room temperature, it gave a median 0.8 of the measured value, and 0.65 to 1.1 for eight in ten. About a quarter of those were measured as diffusivities, which we multiplied by our own heat capacities. For 19 oxide and nitride films the median was 0.8 too, but that range was 0.5 to 1.6, and it predicted the changes between one laboratory's films no better than assuming none. In–Zn and In–Ga–Zn oxides read 0.45 to 0.75, and no oxide of Hf or Zr could be checked. Other temperatures are nearly unchecked, and the cold values can be much lower still, as Si₃N₄'s was at 100 K.", "cautions": ["Some of these results are doubtful; see the notes after them."], "at_300_k_w_per_m_k": 0.65, "along_x_y_and_z_at_300_k_w_per_m_k": [0.674, 0.626, 0.651], "by_temperature_w_per_m_k": {"100 K": 0.35, "150 K": 0.465, "200 K": 0.545, "250 K": 0.605, "300 K": 0.65, "400 K": 0.712, "500 K": 0.75, "600 K": 0.774}, "notes_on_the_results": {"cautions": ["In this cell, some interpolated modes away from Γ are imaginary, and are left out."]}}, "dielectric_response": {"method": "Perturbation theory in r²SCAN+rVV10 by our DFT code, on a shifted 2×2×2 mesh, with the ions' part from the harmonic modes at Γ. One soft mode can dominate that part in a cell.", "known_error": "These weren't themselves checked against measurements. In 356 oxide cells both constants were a median 2% above those of a method in VASP, whose static constant erred by about 25% against measured oxides. That one was 1.6 to 1.8 times too high for five of nine films with much La or Zr, and only 0.4 to 0.6 of the four highest measured constants, those of Nb₂O₅, SrTa₂O₆, LaLuO₃ and a bismuth borate.", "electronic_dielectric_constant": 3.52, "static_dielectric_constant": 13.9, "mean_born_charges_e": {"Hf": 4.74, "O": -2.21, "Si": 3.74, "Ta": 5.9}}, "run_times": ["r²SCAN+rVV10 relaxation, perturbation theory with a field and Allen–Feldman sums in our DFT code (104 atoms): 649 s on 16 vCPUs (AMD EPYC)."]}